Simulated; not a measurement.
{"material": "amorphous La₅₈Ge₂₄Hf₁₈ oxide", "family": "optical oxide films and glasses", "design": {"base": "La", "second": "Hf", "second_percent": 18, "third": "Ge", "third_percent": 24, "fourth": null, "fourth_percent": 0}, "nominal_atomic_percent": {"Ge": 8.86, "Hf": 6.64, "La": 21.4, "O": 63.1}, "method": "One cell of this glass, which learned potentials quenched from the melt and DFT then relaxed. One cell's values scatter about the glass's. Springs kept the hot anions from pairing. So fast a quench leaves more disorder than a real glass has, and the composition may really crystallise or unmix. VASP then calculated the cells in r²SCAN+rVV10 at one k-point, without spin. A cell counts as relaxed if no force is over 0.15 eV/Å. A learned potential proposes how the ions follow a strain or a field, and directions in which it slides are pinned. That can leave one cell's modulus a fifth too high. The moduli are Voigt's averages, an upper bound. Neighbours are counted within 1.32 times the cation's usual distance to its three nearest anions, and their means are over the cations. The mean bond length averages each kind of bond's median. The formation energy is from the elements' crystals and molecules, whose runs had their own cutoff and k-meshes, with no correction. The electrons' responses are plain r²SCAN's. The spectrum is of independent electrons on a finer mesh, with the empty bands raised by HSE06's shift. Tauc's line is fitted where α is 30,000 to 200,000 per cm, and no gap is given where it ends well below the cells' lowest transitions. The index is at 633 nm, from ε∞ in a finite field, with that spectrum's dispersion.", "check_against_measurements": {"summary": "Against measurements on dense films and bulk glasses of oxides and oxynitrides, this method's mean error, and its root-mean-square error in a change, were: density 1% low and 5% (45 cases); Young's modulus 18% low and 21% (29 cases); index 1% high and 3% (34 cases); dielectric constant κ 3% low and 37% (76 cases); Tauc gap 13% low and 23% (31 cases, and 1 with no value). Over amorphous materials of all sorts, they were 1% high and 2% for 50 bond lengths, and 1% high and 13% for 53 coordination numbers. No formation energy or thermal conductivity was compared.", "properties": {"density": {"bar": "met", "least_change_taken_as_resolved": "12%"}, "Young's modulus": {"bar": "missed, with an error in a change of 21% (23% among films), against a bar of 11% and 64% for predicting no change", "least_change_taken_as_resolved": "26%"}, "refractive index": {"bar": "missed, with an error in a change of 4.1% among films, against a bar of 3.5% and 19% for predicting no change", "least_change_taken_as_resolved": "7%"}, "dielectric constant κ": {"bar": "missed, with an error in a change of 37% (45% among films), against a bar of 15% and 90% for predicting no change", "least_change_taken_as_resolved": "57%"}, "Tauc gap": {"bar": "missed, with an error in a change of 23%, against a bar of 9% and 39% for predicting no change", "least_change_taken_as_resolved": "26%"}, "mean bond length": {"bar": "missed, with an error in a change of 2.7% among films, against a bar of 2% and 22% for predicting no change", "least_change_taken_as_resolved": "4%"}, "mean coordination number": {"bar": "missed, with an error in a change of 13% (15% among films), against a bar of 10% and 69% for predicting no change", "least_change_taken_as_resolved": "17%"}}}, "known_limit": "In the comparison with measurements, five of nine films with much La or Zr had a calculated κ of 1.6 to 1.8 times the measured one, though two of LaLuO₃ had a third too little. So a rise in κ that comes from adding either may not be real.", "atoms_in_the_cell": {"Ge": 9, "Hf": 6, "La": 22, "O": 63}, "density_g_per_cm3": 6.471, "youngs_modulus_gpa": 81.345, "mean_coordination": 6.297, "mean_bond_length_angstrom": 2.314, "formation_energy_ev_per_atom": -3.286, "static_dielectric_constant": 22.194, "refractive_index": 2.009, "tauc_gap_ev": 5.467, "bulk_modulus_gpa": 86.183, "shear_modulus_gpa": 30.292, "electronic_dielectric_constant": 3.928, "hse06_gap_between_levels_at_gamma_ev": 5.106, "failures": [], "structure_from_the_learned_potential": {"cubic_cell_side_angstrom": 11.439, "positions_angstrom": {"Ge": [[8.848, 2.081, 10.82], [6.034, 9.23, 7.582], [6.537, 10.936, 3.366], [8.998, 10.162, 6.713], [6.243, 6.171, 1.322], [4.383, 1.532, 8.86], [3.68, 3.39, 3.783], [3.15, 1.336, 1.428], [0.416, 0.285, 6.371]], "Hf": [[0.804, 5.845, 8.536], [10.886, 3.806, 6.444], [2.412, 10.424, 10.678], [10.481, 7.805, 5.857], [0.968, 7.218, 0.665], [9.334, 10.617, 0.964]], "La": [[0.729, 2.255, 9.414], [8.037, 5.71, 7.218], [11.287, 9.283, 9.252], [9.328, 1.085, 4.149], [7.954, 8.209, 10.2], [7.295, 1.839, 7.267], [0.038, 2.777, 2.105], [3.686, 4.584, 7.263], [10.049, 5.004, 10.878], [6.423, 4.372, 9.944], [9.033, 4.972, 3.907], [4.136, 7.529, 9.85], [3.135, 4.342, 0.078], [5.898, 11.143, 11.1], [2.38, 8.593, 6.695], [1.305, 6.042, 4.013], [3.861, 0.372, 5.298], [5.421, 7.302, 4.991], [0.747, 10.0, 3.044], [6.593, 2.677, 1.966], [8.401, 8.245, 3.032], [4.006, 9.023, 2.204]], "O": [[2.05, 11.206, 6.67], [6.482, 0.875, 4.439], [10.651, 0.473, 2.02], [11.246, 3.881, 4.365], [4.347, 5.122, 9.679], [9.015, 0.467, 6.335], [7.606, 9.395, 0.762], [1.853, 2.308, 0.681], [8.065, 0.827, 0.334], [8.887, 3.417, 5.987], [11.293, 6.952, 10.255], [8.781, 1.963, 9.108], [1.233, 4.548, 10.091], [4.935, 1.091, 7.265], [0.899, 0.035, 9.872], [1.272, 4.678, 6.9], [0.129, 0.362, 4.643], [4.64, 9.446, 6.554], [9.233, 9.332, 5.136], [2.679, 6.543, 8.203], [2.402, 9.141, 9.124], [8.023, 3.507, 0.022], [10.596, 4.412, 8.457], [6.255, 7.47, 7.442], [4.16, 9.437, 11.401], [10.905, 10.396, 7.1], [9.181, 8.581, 7.651], [0.061, 5.455, 1.38], [0.286, 7.583, 7.532], [1.05, 9.168, 0.132], [10.171, 5.807, 6.165], [2.754, 6.673, 0.139], [1.709, 7.788, 2.472], [10.244, 9.094, 1.902], [4.571, 2.004, 0.67], [3.283, 6.534, 5.376], [9.535, 10.027, 10.507], [7.231, 10.423, 7.12], [3.109, 2.718, 8.851], [2.56, 4.346, 2.824], [6.15, 6.946, 11.18], [5.335, 7.019, 2.548], [6.323, 4.153, 7.554], [6.018, 9.385, 9.342], [7.517, 6.438, 4.97], [10.241, 7.005, 3.923], [5.456, 11.231, 2.024], [8.915, 2.907, 2.758], [6.147, 9.316, 3.892], [8.231, 10.874, 2.864], [5.368, 3.745, 3.571], [10.515, 2.578, 11.256], [3.021, 10.019, 4.021], [3.868, 0.218, 9.891], [0.741, 8.413, 5.042], [3.23, 1.698, 3.171], [7.936, 6.084, 1.836], [0.094, 1.901, 7.032], [2.551, 11.145, 1.303], [3.391, 2.998, 5.449], [5.964, 1.902, 9.584], [5.58, 4.59, 0.906], [8.283, 5.932, 9.589]]}}, "structure_relaxed_by_dft": {"cubic_cell_side_angstrom": 11.41, "positions_angstrom": {"Ge": [[8.81, 2.069, 10.781], [6.03, 9.201, 7.559], [6.539, 10.914, 3.372], [8.975, 10.138, 6.694], [6.237, 6.146, 1.315], [4.373, 1.515, 8.829], [3.685, 3.392, 3.78], [3.164, 1.329, 1.414], [0.425, 0.284, 6.362]], "Hf": [[0.79, 5.842, 8.516], [10.868, 3.786, 6.428], [2.399, 10.403, 10.66], [10.448, 7.791, 5.831], [0.92, 7.238, 0.677], [9.313, 10.58, 0.965]], "La": [[0.735, 2.252, 9.406], [8.032, 5.692, 7.204], [11.248, 9.278, 9.237], [9.301, 1.092, 4.17], [7.941, 8.169, 10.185], [7.271, 1.859, 7.224], [0.047, 2.728, 2.103], [3.678, 4.574, 7.248], [10.019, 4.989, 10.868], [6.378, 4.354, 9.933], [9.035, 4.947, 3.89], [4.123, 7.52, 9.814], [3.092, 4.379, 0.117], [5.883, 11.101, 11.086], [2.361, 8.579, 6.686], [1.302, 6.026, 4.006], [3.86, 0.364, 5.274], [5.409, 7.274, 4.989], [0.735, 9.979, 3.044], [6.58, 2.649, 1.974], [8.367, 8.223, 3.019], [3.997, 8.981, 2.204]], "O": [[2.064, 11.176, 6.657], [6.512, 0.907, 4.421], [10.643, 0.449, 2.009], [11.232, 3.857, 4.348], [4.303, 5.107, 9.666], [9.027, 0.479, 6.358], [7.586, 9.357, 0.781], [1.863, 2.3, 0.654], [8.039, 0.812, 0.341], [8.874, 3.382, 5.942], [11.22, 6.958, 10.239], [8.759, 1.972, 9.066], [1.202, 4.547, 10.082], [4.93, 1.081, 7.228], [0.895, 0.036, 9.822], [1.265, 4.677, 6.878], [0.145, 0.382, 4.63], [4.621, 9.4, 6.545], [9.211, 9.319, 5.104], [2.662, 6.54, 8.178], [2.366, 9.107, 9.119], [7.988, 3.495, 0.028], [10.556, 4.422, 8.418], [6.224, 7.426, 7.454], [4.143, 9.415, 11.377], [10.896, 10.331, 7.053], [9.131, 8.553, 7.629], [0.062, 5.447, 1.382], [0.259, 7.557, 7.511], [1.002, 9.182, 0.137], [10.154, 5.782, 6.124], [2.707, 6.7, 0.122], [1.718, 7.778, 2.468], [10.229, 9.033, 1.865], [4.59, 1.981, 0.65], [3.286, 6.5, 5.358], [9.478, 10.02, 10.466], [7.199, 10.4, 7.045], [3.094, 2.7, 8.81], [2.582, 4.359, 2.8], [6.112, 6.925, 11.145], [5.372, 7.019, 2.558], [6.296, 4.152, 7.533], [6.023, 9.376, 9.319], [7.513, 6.432, 4.955], [10.225, 6.99, 3.9], [5.451, 11.224, 2.034], [8.894, 2.883, 2.745], [6.135, 9.302, 3.911], [8.231, 10.843, 2.856], [5.379, 3.734, 3.583], [10.479, 2.559, 11.232], [3.022, 9.987, 4.017], [3.85, 0.21, 9.866], [0.741, 8.389, 5.024], [3.231, 1.703, 3.156], [7.947, 6.064, 1.795], [0.111, 1.895, 7.037], [2.548, 11.109, 1.312], [3.372, 3.0, 5.443], [5.963, 1.89, 9.546], [5.544, 4.571, 0.92], [8.244, 5.904, 9.576]]}}, "run_times": ["melt and quench on the learned potential PET-MAD-S 1.6 (with VASP's single points, to correct its pressure), 6 runs (100 to 103 atoms): 6,659 to 15,418 s each on 4 vCPUs (AMD EPYC).", "r²SCAN+rVV10 relaxation in VASP, 6 runs (100 to 103 atoms): 1,189 to 11,171 s each on 16 vCPUs (AMD EPYC, Intel Xeon).", "r²SCAN response to a field in VASP, 4 runs (100 to 103 atoms): 2,263 to 6,027 s each on 16 vCPUs (AMD EPYC, Intel Xeon).", "r²SCAN+rVV10 force constants in VASP, 4 runs (100 to 103 atoms): 2,399 to 4,373 s each on 16 vCPUs (AMD EPYC, Intel Xeon).", "r²SCAN+rVV10 elastic constants in VASP, 6 runs (100 to 103 atoms): 5,272 to 9,295 s each on 16 vCPUs (AMD EPYC, Intel Xeon).", "HSE06 levels in VASP, 4 runs (100 to 103 atoms): 395 to 722 s each on 16 vCPUs (AMD EPYC, Intel Xeon).", "r²SCAN optical spectrum in VASP, 4 runs (100 to 103 atoms): 869 to 2,127 s each on 16 vCPUs (AMD EPYC, Intel Xeon)."]}